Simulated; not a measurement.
{"material": "amorphous Si₅₄C₄₆ at 2.099 g/cm³", "family": "covalent amorphous films", "design": {"base": "Si", "second": "C", "second_percent": 46, "third": null, "third_percent": 0, "fourth": null, "fourth_percent": 0, "packing": 82}, "method": "VASP, version 6.6.1. Learned potentials (NEP89, and with Si also a NEP fitted to PBEsol) cool six melts of 100 to 155 atoms at the design's density, with springs that keep H₂, N₂ and O₂ from forming, and with Si also keep O from bonding to C or H. Each melt is cooled at four rates, and PET-MAD anneals the lowest in energy of those with no crystallites or stacked layers, so a design can end amorphous only because it was cooled faster. r²SCAN+rVV10 (PAW, one k-point) relaxes each glass's atoms at 0 K, and gives its stresses under strains of 1.5%, in which the potential proposes how the ions follow. Directions in which it slides are pinned, which can raise a modulus and lower κ, and a cell over 1.6 times as stiff as the median is left out. On four cells, r²SCAN gives the spectrum of independent electrons, whose empty bands are raised by HSE06's shift, and a finite field gives ε∞ and the Born charges, for κ. Where those miss their sum rule by over 0.015 e an atom the field is run again, and one that stays over 0.1 is left out. The index is from that ε∞, with the spectrum's dispersion. A cell has no ε∞ where its r²SCAN gap at the field's one k-point is under 0.25 eV, or where ε∞ differs by over 1.4 times between axes, is over 20, or lies far above its own spectrum's sum. Each cell's numbers of atoms are rounded so that it has an even number of electrons. The random starts are fixed, so a design always gives the same cells, and designs a point or two apart often share some.", "check_against_measurements": {"summary": "Against measurements on deposited films, at their measured densities, this method's mean error, and its root-mean-square error in a change, were: Young's modulus 15% high and 31% (9 cases, and 4 with no value); index 31% high and 76% (10 cases, and 7 with no value); dielectric constant κ 4% low and 23% (13 cases, and 1 with no value). Over amorphous materials of all sorts, they were 1% high and 2% for 50 bond lengths, and 1% high and 13% for 53 coordination numbers. The index did no better than predicting no change. No formation energy or thermal conductivity was compared.", "properties": {"Young's modulus": {"bar": "missed, with an error in a change of 31%, against a bar of 22% and 143% for predicting no change", "least_change_taken_as_resolved": "37%"}, "dielectric constant κ": {"bar": "missed, with an error in a change of 23%, against a bar of 15% and 40% for predicting no change", "least_change_taken_as_resolved": "27%"}, "mean bond length": {"bar": "missed, with an error in a change of 2.7% among films, against a bar of 2% and 22% for predicting no change", "least_change_taken_as_resolved": "4%"}, "mean coordination number": {"bar": "missed, with an error in a change of 13% (15% among films), against a bar of 10% and 69% for predicting no change", "least_change_taken_as_resolved": "17%"}}, "failed": {"refractive index": "an error in a change of 76%, against a bar of 3.5% and 18% for predicting no change"}}, "no_result": "Too few cells gave a relaxed glass. At this density 6 of the 6 melts ended with a large hole, or with no network that runs through the cell in all three directions, and are left out.", "run_times": ["melt and quenches on learned NEPs in LAMMPS, and an anneal on PET-MAD-S 1.6, 6 runs (100 atoms): 2,571 to 3,711 s each on 4 vCPUs (AMD EPYC, Intel Xeon)."]}